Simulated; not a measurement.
{"formula": "SbOF", "space_group": "Pbca", "property": "Bader charges", "method": {"name": "r²SCAN+rVV10, with Bader's analysis of the density", "program": "our DFT code", "known_error": "In our tests on over 100 crystals, our DFT code's and VASP's mean charges of an element differed by 0.01 e in the median, and by about 0.3 e at most, in perchlorates, where our DFT code's match a calculation with all the electrons."}, "notes": ["A Bader charge is not an oxidation state: in a salt it's usually smaller, and in an alloy it also counts how the atoms share the space.", "Our own script averages the atoms' charges, and gives any maximum of the density on a bond between two like atoms of a non-metal or metalloid to those atoms.", "The values leave out spin–orbit coupling.", "The remaining notes are on the crystal's structure and ground state.", "The gap in r²SCAN+rVV10 is typically 20 to 30% too narrow, by our tests."], "structure": {"cell": {"a": 5.447, "b": 12.181, "c": 11.657}, "sites": [["Sb", "8c", 0.1826, 0.2104, 0.1452], ["Sb", "8c", 0.2215, 0.5079, 0.3871], ["O", "8c", 0.0702, 0.0858, 0.0463], ["O", "8c", 0.1276, 0.6247, 0.2631], ["F", "8c", -0.0037, 0.6911, 0.0535], ["F", "8c", -0.0009, 0.091, 0.8031]], "relaxed_in": "r²SCAN+rVV10", "starting_structure": "a calculated one from the Materials Project"}, "values": {"mean_charges_e": {"Sb": 2.08, "O": -1.29, "F": -0.79}, "mean_basin_volumes_Å3": {"Sb": 19.6, "O": 13.5, "F": 15.2}}, "ground_state": {"method": "r²SCAN+rVV10", "program": "our DFT code", "energy_above_hull_meV_per_atom": 0, "magnetic_order": "none"}, "run_times": {"this_property": ["Our DFT code, r²SCAN+rVV10 single point with Bader charges (48 atoms, 60 k-points): 39 s on 16 vCPUs (AMD EPYC)."]}}